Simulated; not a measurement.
{"formula": "Co3B", "space_group": "Pnma", "property": "pair of antisites", "of": {"defect": "B and Co on each other's sites", "ends_as": "another defect, in which an exchanged atom lies far from the site that it was given", "charge": 0}, "method": {"name": "r²SCAN supercell, relaxed in a fixed cell", "program": "dft", "known_error": "It wasn't checked against measurement; in our tests larger cells changed it by up to 0.52 eV, and may change it by more where the two atoms aren't neighbours or leave their sites."}, "notes": ["Those differ slightly, which adds to the error of any difference between the runs, and can by itself fail a check.", "Two nearby atoms of unlike elements, from among B and Co, were exchanged in a ferromagnetic supercell of 96 atoms that repeats every 9.4 Å, and all atoms were relaxed in the fixed cell.", "An element's sites are numbered in the order in which the structure lists them.", "The remaining notes are on the crystal's structure and ground state.", "r²SCAN puts the magnetic metals Cr, Fe and Co too low in energy beside many of their compounds, so one that has been made can seem unstable, most of all where that element is among its competing phases.", "r²SCAN can give a metal moments that are too large, or that the real one lacks, and can choose the wrong order."], "values": {"energy_to_exchange_two_nearby_atoms_eV": 2.3}, "structure": {"cell": {"a": 5.11, "b": 6.571, "c": 4.403}, "sites": [["Co", "4c", 0.0229, 0.25, 0.1345], ["Co", "8d", 0.1837, 0.0594, 0.6507], ["B", "4c", 0.3801, 0.25, 0.9392]], "relaxed_in": "r²SCAN", "starting_structure": "a measured one from the Crystallography Open Database"}, "ground_state": {"method": "r²SCAN", "program": "dft", "energy_above_hull_meV_per_atom": 36, "magnetic_order": "ferromagnetic"}, "notes_on_the_results": {"notes": ["The cheapest pair that stays exchanged is B–Co2 (2.05 Å), whose exchange takes 2.30 eV.", "The exchanged Co ends 1.1 Å from the site that it was given, so the energy is that of what the swap turns into, and not of a plain pair of antisites. The distances that shorten by 0.4 Å or more, to under 3.6 Å, are 2 B–Co from 2.45 to 1.96 Å, 1 B–Co from 3.05 to 2.21 Å, 1 Co–Co from 4.04 to 2.69 Å, 1 B–Co from 2.70 to 2.25 Å, 1 Co–Co from 3.58 to 2.74 Å, 1 B–B from 2.26 to 1.84 Å and 10 more, which may include new bonds. In all, 1 B and 1 Co move by 0.8 to 1.1 Å.", "The exchanged atoms' moments: Co +1.6 μB, against +1.5 on its own site. Each is counted in a sphere whose size follows the atom's shortest bond, so part of a change can come from that. It changes the crystal's net moment by +1.38 μB.", "The swap is set against the supercell relaxed without it, which lies 0.03 eV under the undistorted crystal. A learned potential (PET-OMat) gave DFT its first guesses, and found no other low minimum by pushing the atoms around this pair, leaving aside any in which it goes back. Also relaxed: B–Co1 (2.63 Å), 1.52 eV higher. B–Co2 (2.03 Å) and B–Co1 (2.01 Å) don't count, since on relaxing one of the two atoms goes back to its own site. But the exchange of B–Co2 (2.03 Å) then leaves another defect, with an atom of B 2.1 Å from the nearest B site. That takes only about 1.6 eV, on the relaxation's k-points and with no further check, so the crystal may disorder more easily than its swap suggests. A further pair was relaxed only with that potential, which puts B–Co2 (2.26 Å) higher, though it can misrank them."]}, "run_times": {"this_property": ["The learned potential PET-OMat, relaxations of a supercell with an antisite pair, 2 runs (96 atoms): 53 s (1 defect position) and 1.7 min (4 defect positions) on 16 vCPUs (AMD EPYC).", "r²SCAN relaxation in a fixed cell, 7 runs (96 atoms, 18 k-points, spin-polarised): from 9.1 min (6 steps) to 22 min (17 steps) on 16 vCPUs (AMD EPYC), summing to 94 min.", "r²SCAN single point, 4 runs (96 atoms, 18 k-points, spin-polarised): 30 to 40 min each on 16 vCPUs (AMD EPYC), summing to 2.4 h.", "r²SCAN single point (96 atoms, 18 k-points, spin-polarised): 41 min on 32 vCPUs (AMD EPYC).", "r²SCAN single point, 2 runs (16 atoms, spin-polarised): 20 s (108 k-points) and 63 s (1,080 k-points) on 16 vCPUs (AMD EPYC).", "r²SCAN single point, 4 runs (96 atoms, 180 k-points, spin-polarised): 14 to 43 min each on 32 vCPUs, summing to 1.9 h.", "r²SCAN single point, with its SCF unconverged (96 atoms, 18 k-points, spin-polarised): 56 min on 16 vCPUs (AMD EPYC).", "Together these used 161 vCPU-hours.", "Its runs, timed or not, include those on the perfect crystal."]}}